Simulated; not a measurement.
{"fragment": "cyclo[CCHCH2CHCHCH]", "formula": "C6H6", "face": "Co(0001)", "about": "Part of a network of reactions for the thermal atomic layer deposition of Co on itself. The slab was cut from the crystal at rev-vdW-DF2's lattice (a = 2.478, c = 4.003 Å), and is 6.0 Å thick, with its lowest 50% of atoms held. It's a magnet in rev-vdW-DF2, with up to 1.7 μB on an atom, and the learned potentials that proposed its structures take no spin. In rev-vdW-DF2's tests of this slab with Cl, CO and an adatom, a finer k-mesh than the energies' moved an energy of adsorption by up to 0.02 eV (1.2%), a wider cell (where the site was the same) by 0.01 eV (0.7%), and more held layers by 0.02 eV (0.9%), where the percentages are of those energies' mean size. r²SCAN+rVV10 makes the clean slab a stronger magnet than rev-vdW-DF2 does (1.80 μB an atom against 1.67), and can stand apart on it: counted from CH₄ and H₂, it puts a C atom 0.67 eV higher, against at most 0.13 on the pure metals without spin.", "method": "Plane-wave PAW DFT. rev-vdW-DF2 made the structures and vibrations, from starts that learned potentials proposed, and r²SCAN+rVV10, optB88-vdW and RPBE are single points on those structures. optB88-vdW is close kin to rev-vdW-DF2, so their agreement shows little, and RPBE has no dispersion, so it binds large fragments too weakly. A star marks what is adsorbed. Each fragment is alone in its cell on a clean face, where a film that grows is crowded and rough. Energies are electronic, with no zero-point energy unless they say so. The slab is Co64, with its lowest 32 atoms held, in a cell of 0.85 nm² by 22.5 Å, with a dipole correction. Its k-mesh is 2×2 shifted for structures and 3×3 shifted for energies, which are extrapolated from a Gaussian smearing of 0.2 eV. Each energy had a search for lower electronic states. rev-vdW-DF2's also tested for a magnet, and the other methods have spin only where it found one. Free molecules and solids were relaxed in rev-vdW-DF2 too, in cells and meshes of their own, and each method has one cutoff for them and the slab. Atoms count as bonded within 1.22 times the sum of their covalent radii plus 0.1 Å, and hollows of different stacking aren't told apart. Wavenumbers are with the slab held still, so by the reduced mass the stretch of a bond to one of its atoms is too low, by up to about half where that atom is much the lighter.", "search": "The learned potential PET-MAD relaxed 112 starts, which were made by docking it at random sites. It then tried 96 changes to the lowest. Another learned potential relaxed 144 more starts. DFT relaxed 5 of the proposed structures.", "known_errors": ["Against 9 binding energies of H, O and small molecules on Ru, Rh and Ir, derived from measurements, the mean absolute error was 0.33 eV (29% of the mean size) in rev-vdW-DF2, 0.49 (43%) in r²SCAN+rVV10, 0.33 (29%) in optB88-vdW and 0.29 (25%) in RPBE. In rev-vdW-DF2, all of them were too strong. RPBE's error is mostly that of NH₃ and two alkanes, which it binds too weakly or not at all. In rev-vdW-DF2, 7 differences between them of over 0.2 eV (0.61 on average) were 25% off, and 100% had the right sign. So rev-vdW-DF2 missed our pass mark (0.2 eV and 25%, with differences under 50% off and 85% right in sign). Trends between faces are barely tested. No measured case had a halogen, a precursor or a large ligand, or was on Mo or a compound.", "A random 75 early fragments were searched again, about three times as hard and from another seed. In rev-vdW-DF2 that found a state over 0.1 eV lower (3% of a mean formation energy) in 6 of them, by at most 0.8 eV. The larger ones among them had had about 50 to 65 starts on PET-MAD, where later ones have 112."], "first_starts_that_became_something_else_on_PET-MAD": {"cyclo[CCHCCHCH2CH]* + H*": 4, "CHCHCH2CHCC* + H*": 3, "cyclo[CCCHCH2CHCH]* + H*": 2, "CHCCH2CHCC* + 2 H*": 2, "others": 3}, "formation_energy_eV": {"reaction": "6 CH4(g) → cyclo[CCHCH2CHCHCH]* + 9 H2(g)", "rev-vdW-DF2": 5.79, "r²SCAN+rVV10": 6.73, "optB88-vdW": 5.9, "RPBE": 8.2, "range": "2.41 eV, 36% of their mean size (0.94 eV without RPBE)", "signs": "agree"}, "in_rev-vdW-DF2": {"bonded": "C to 3 Co; C to 1 Co (×4)", "bonds_to_the_slab_Å": {"C1–Co(s)": [1.95, 2.13, 2.29], "C2–Co(s)": [1.96], "C4–Co(s)": [2.33], "C6–Co(s)": [2.06], "C11–Co(s)": [2.04]}, "own_bonds_Å": {"C1–C2": 1.47, "C2–C4": 1.45, "C4–C6": 1.44, "C6–C8": 1.52, "C1–C11": 1.44, "C8–C11": 1.52}, "bader_charge_e": -0.66, "bader_charges_e": {"C1": -0.32, "C2": -0.14, "C4": -0.15, "C6": -0.12, "C8": 0.05, "C11": -0.14}, "work_function_eV": {"clean": 5.21, "with_it": 4.3}, "d_band_centre_of_the_bonded_atoms_when_clean_eV": -1.39, "moment_of_the_cell_μB": {"clean": 106.89, "with_it": 104.5}, "largest_move_of_a_slab_atom_Å": 0.14, "wavenumbers_cm-1": "91 120 149 229 242 326 403 438 538 548 590 712 745 764 818 841 905 919 929 955 1028 1085 1135 1164 1220 1267 1303 1318 1347 1406 2828 2930 2937 2981 3023 3031", "poses_and_their_eV_above_it_on_the_structures_mesh": [["C to 3 Co; C to 1 Co (×4)", 0.0], ["C to 3 Co; C to 1 Co (×3); C to 2 Co", 0.01], ["C to 3 Co; C to 1 Co (×3); C to 2 Co", 0.04], ["C to 3 Co; C to 1 Co (×4)", 0.06]], "structure_Å": "C1 0.00 0.00 1.57; C2 0.03 1.43 1.93; H3 0.91 1.86 2.41; C4 -1.25 2.12 1.99; H5 -1.24 3.20 2.26; C6 -2.46 1.37 2.17; H7 -3.31 1.92 2.58; C8 -2.26 -0.03 2.72; H9 -3.20 -0.62 2.67; H10 -2.02 0.06 3.81; C11 -1.15 -0.76 2.00; H12 -1.00 -1.81 2.28; Co(s) -1.30 -0.55 -0.01; Co(s) 1.20 -0.54 0.13; Co(s) -0.06 1.66 -0.01; Co(s) -2.56 1.65 0.13"}, "run_times": ["a search for a fragment's poses with the learned potential PET-MAD (76 atoms): 537 s on 16 vCPUs (AMD EPYC).", "relaxations with a learned potential, and not DFT (76 atoms): 21 s on one shared H100.", "rev-vdW-DF2 relaxation of a slab, 6 runs (64 to 76 atoms): 82 to 365 s each on 16 vCPUs (AMD EPYC, Intel Xeon).", "rev-vdW-DF2 single point on a slab, with a search for lower electronic states, 3 runs (64 to 76 atoms): 138 to 294 s each on 16 vCPUs (AMD EPYC, Intel Xeon).", "r²SCAN+rVV10 single point on a slab, with a search for lower electronic states, 2 runs (64 to 76 atoms): 241 to 611 s each on 16 vCPUs (AMD EPYC, Intel Xeon).", "optB88-vdW single point on a slab, with a search for lower electronic states, 2 runs (64 to 76 atoms): 192 to 277 s each on 16 vCPUs (AMD EPYC, Intel Xeon).", "RPBE single point on a slab, with a search for lower electronic states, 2 runs (64 to 76 atoms): 109 to 124 s each on 16 vCPUs (AMD EPYC).", "rev-vdW-DF2 force constants of an adsorbate by finite differences in the DFT code, 2 runs (76 atoms): 629 to 2,366 s each on 16 vCPUs (AMD EPYC, Intel Xeon)."]}